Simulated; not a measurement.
{"material": "amorphous Sc₀.₉Hf₀.₁O₁.₅₅ on monolayer MoS₂", "family": "amorphous insulators on monolayer channels", "design": {"channel": "MoS2", "host": "Sc", "guest": "Hf", "share": 0.1, "nitrogen": 0}, "what": "one cell of amorphous Sc₀.₉Hf₀.₁O₁.₅₅", "formula": "Hf4Sc36O62", "method": "Quenched from the melt with the learned potential PET-MAD, which also gave the vibrations, and relaxed with its cell in r²SCAN (our DFT code). The gap with vibrations is from one snapshot, so its difference from the gap at rest is noisy. A gap is at Γ. It passes over one filled level for every 20 anions, and up to as many empty ones that are spread over fewer than ten atoms. Our DFT code is version 0.2.0, and VASP is version 6.6.1, in our patched build r10. PET-MAD gives forces in two ways, as the gradient of its energy and by a quicker direct prediction, which needn't agree with it. This cell was quenched with the gradient, and the glasses in the method's own check against measurements with the direct forces. The optical permittivity is from r²SCAN in VASP.", "check_against_measurements": {"summary": "This method failed its check, against 20 barriers for holes by photoemission on MoS₂ and WS₂ of one or more layers. A change of insulator was 1.31 eV off (root mean square), where 0.5 was allowed and predicting no change gives 1.28. The values were 1.0 eV off, and the worst, one each of TiO₂ and ZnO, 2.5 eV. Three changes of channel on silica were 0.95 eV off, against 0.57. Six conduction edges by internal photoemission were from 0.4 eV too low to 1.4 eV too high. These figures are from before hydrogen was tethered to the anions in the melt. The channel's gap, which the barrier for electrons subtracts, is unchecked, as are the density, the permittivity and the bonds.", "properties": {}}, "caveats": ["By our own rule, a cell is partly crystallised if its cations' strongest Bragg peak is over half a perfect crystal's. Glassy ones have 0.15 to 0.4 of it, and some lie between.", "The hybrid's gaps of these glasses can miss those of real films by about 2 eV either way. Silica's is 9.9 eV against a measured 8.9 (Afanas'ev and Stesmans, 2000)."], "quench_ps": 14.4, "partly_crystallised": false, "density_g_cm3": 4.424, "optical_permittivity_zz": 4.265, "gap_ev": {"r2scan": 4.36, "hse06": 5.614, "dielectric_dependent_pbe0": 6.22, "dielectric_dependent_pbe0_with_vibrations": 5.913}, "cations": {"Hf": {"anions_around": 6.5, "median_bond_angstrom": 2.105}, "Sc": {"anions_around": 6.0, "median_bond_angstrom": 2.114}}, "largest_force_left_ev_angstrom": 0.03, "structure_from_learned_potential": {"lattice_angstrom": [[10.794, 0.0, 0.0], [0.0, 10.794, 0.0], [0.0, 0.0, 10.794]], "sites_fractional": [["Hf", 0.6085, 0.3929, 0.6669], ["O", 0.9652, 0.4144, 0.6755], ["Sc", 0.8952, 0.0267, 0.161], ["Sc", 0.9925, 0.3537, 0.082], ["Sc", 0.4049, 0.251, 0.178], ["O", 0.0184, 0.3569, 0.9039], ["O", 0.4352, 0.1606, 0.5176], ["Sc", 0.2506, 0.4986, 0.1829], ["O", 0.8689, 0.7829, 0.3563], ["O", 0.2613, 0.6125, 0.0303], ["O", 0.7234, 0.0564, 0.8128], ["Sc", 0.4189, 0.4166, 0.9266], ["O", 0.8663, 0.5599, 0.4418], ["O", 0.2762, 0.9526, 0.5838], ["O", 0.6523, 0.4218, 0.2697], ["Sc", 0.7899, 0.3822, 0.4228], ["Sc", 0.4266, 0.7061, 0.0722], ["Sc", 0.7195, 0.6494, 0.5373], ["Hf", 0.1788, 0.6616, 0.8711], ["Sc", 0.9674, 0.7762, 0.7222], ["O", 0.7338, 0.0174, 0.5673], ["Sc", 0.1235, 0.351, 0.7501], ["O", 0.9465, 0.1222, 0.5323], ["O", 0.3465, 0.0788, 0.2205], ["Sc", 0.3346, 0.5492, 0.6525], ["O", 0.7101, 0.9782, 0.3045], ["O", 0.247, 0.4838, 0.8141], ["O", 0.3529, 0.6986, 0.5222], ["Sc", 0.8676, 0.4596, 0.8298], ["Sc", 0.1073, 0.0155, 0.8936], ["O", 0.4887, 0.9446, 0.4023], ["Sc", 0.6294, 0.1101, 0.4399], ["Sc", 0.6971, 0.9393, 0.9667], ["Sc", 0.0354, 0.5127, 0.5312], ["O", 0.7417, 0.3088, 0.7971], ["Sc", 0.7067, 0.2492, 0.1798], ["O", 0.5302, 0.8149, 0.1892], ["Sc", 0.881, 0.9334, 0.4652], ["Sc", 0.7127, 0.7932, 0.2593], ["O", 0.7564, 0.114, 0.0571], ["Sc", 0.5231, 0.0016, 0.2088], ["O", 0.0962, 0.838, 0.8481], ["O", 0.3036, 0.8556, 0.0498], ["Sc", 0.1594, 0.882, 0.1691], ["O", 0.9899, 0.9986, 0.3187], ["O", 0.2512, 0.8585, 0.3389], ["O", 0.7997, 0.6336, 0.1717], ["O", 0.0522, 0.9918, 0.0643], ["Sc", 0.4333, 0.7668, 0.3555], ["Sc", 0.4101, 0.939, 0.9207], ["O", 0.2291, 0.2167, 0.666], ["O", 0.1801, 0.1588, 0.432], ["O", 0.6477, 0.4779, 0.5018], ["O", 0.8037, 0.8201, 0.8488], ["O", 0.4921, 0.5106, 0.77], ["Sc", 0.4135, 0.8286, 0.6507], ["O", 0.3322, 0.7289, 0.7816], ["O", 0.9865, 0.3639, 0.4175], ["O", 0.9895, 0.6235, 0.8709], ["Sc", 0.323, 0.0296, 0.4074], ["Sc", 0.8819, 0.7176, 0.0038], ["O", 0.4951, 0.971, 0.7399], ["O", 0.8017, 0.8669, 0.0968], ["O", 0.0623, 0.4912, 0.1861], ["O", 0.8034, 0.2126, 0.3342], ["O", 0.5533, 0.3106, 0.0455], ["O", 0.1058, 0.6406, 0.399], ["O", 0.552, 0.8018, 0.9342], ["Sc", 0.5109, 0.493, 0.3727], ["O", 0.4384, 0.4243, 0.5509], ["Sc", 0.1719, 0.7797, 0.5042], ["Hf", 0.0057, 0.1903, 0.3627], ["O", 0.3954, 0.6112, 0.2479], ["Sc", 0.8256, 0.1593, 0.6817], ["O", 0.0343, 0.7453, 0.1418], ["Sc", 0.6909, 0.898, 0.701], ["O", 0.4926, 0.264, 0.7922], ["O", 0.0073, 0.1057, 0.7649], ["O", 0.5324, 0.0413, 0.0137], ["Sc", 0.3025, 0.3037, 0.4936], ["O", 0.7588, 0.5839, 0.9407], ["O", 0.2836, 0.0576, 0.8553], ["Sc", 0.6843, 0.5052, 0.0947], ["O", 0.2002, 0.438, 0.5747], ["O", 0.1075, 0.6632, 0.6536], ["O", 0.7287, 0.5399, 0.7082], ["O", 0.0362, 0.8928, 0.5746], ["Sc", 0.6351, 0.1995, 0.9113], ["O", 0.8214, 0.7942, 0.6034], ["O", 0.8104, 0.3735, 0.0726], ["Hf", 0.9637, 0.6369, 0.2799], ["O", 0.3538, 0.3724, 0.3138], ["O", 0.6021, 0.6842, 0.3888], ["Sc", 0.1107, 0.0695, 0.6087], ["O", 0.5855, 0.7456, 0.6632], ["O", 0.5587, 0.1785, 0.272], ["O", 0.7033, 0.2581, 0.5587], ["Sc", 0.6125, 0.6449, 0.836], ["O", 0.5215, 0.5586, 0.0048], ["O", 0.9993, 0.2018, 0.1772], ["Sc", 0.3898, 0.1261, 0.7046], ["O", 0.3009, 0.3608, 0.0659]]}, "structure_after_r2scan": {"lattice_angstrom": [[10.494, -0.049, 0.278], [-0.049, 10.95, 0.075], [0.278, 0.075, 10.868]], "sites_fractional": [["Hf", 0.6014, 0.3943, 0.6763], ["O", 0.9649, 0.4184, 0.6856], ["Sc", 0.8916, 0.0264, 0.1608], ["Sc", 0.015, 0.3577, 0.0627], ["Sc", 0.4081, 0.2595, 0.1856], ["O", 0.0159, 0.3028, 0.8922], ["O", 0.4356, 0.1674, 0.5114], ["Sc", 0.2474, 0.5047, 0.2221], ["O", 0.9015, 0.7911, 0.3331], ["O", 0.2898, 0.5902, 0.05], ["O", 0.715, 0.055, 0.8124], ["Sc", 0.3971, 0.4458, 0.9589], ["O", 0.8705, 0.5678, 0.4366], ["O", 0.2816, 0.9628, 0.5814], ["O", 0.6662, 0.4266, 0.2708], ["Sc", 0.7899, 0.3885, 0.4265], ["Sc", 0.4381, 0.7128, 0.0851], ["Sc", 0.7195, 0.652, 0.5447], ["Hf", 0.1735, 0.6564, 0.9237], ["Sc", 0.9638, 0.8167, 0.6987], ["O", 0.7245, 0.0264, 0.5631], ["Sc", 0.1279, 0.3573, 0.753], ["O", 0.9467, 0.1302, 0.5307], ["O", 0.3605, 0.083, 0.2153], ["Sc", 0.3359, 0.5542, 0.6711], ["O", 0.7393, 0.9753, 0.3012], ["O", 0.2415, 0.4871, 0.8345], ["O", 0.3507, 0.7044, 0.5247], ["Sc", 0.8611, 0.4438, 0.8438], ["Sc", 0.0947, 0.9844, 0.8907], ["O", 0.5008, 0.9599, 0.3918], ["Sc", 0.626, 0.1249, 0.4402], ["Sc", 0.6959, 0.9352, 0.9595], ["Sc", 0.0307, 0.5153, 0.5369], ["O", 0.734, 0.3052, 0.8001], ["Sc", 0.7396, 0.2562, 0.18], ["O", 0.546, 0.8282, 0.1872], ["Sc", 0.878, 0.9405, 0.446], ["Sc", 0.7304, 0.793, 0.2519], ["O", 0.7367, 0.1044, 0.0729], ["Sc", 0.5489, 0.0187, 0.1989], ["O", 0.0525, 0.8011, 0.8739], ["O", 0.2909, 0.8357, 0.0403], ["Sc", 0.1552, 0.8832, 0.1734], ["O", 0.005, 0.0146, 0.3076], ["O", 0.261, 0.8621, 0.3324], ["O", 0.8085, 0.6365, 0.1657], ["O", 0.0585, 0.9945, 0.0662], ["Sc", 0.4482, 0.7798, 0.3596], ["Sc", 0.4043, 0.9355, 0.919], ["O", 0.2169, 0.2143, 0.6657], ["O", 0.1858, 0.1703, 0.4226], ["O", 0.6472, 0.4846, 0.507], ["O", 0.7888, 0.8142, 0.8316], ["O", 0.4883, 0.5103, 0.7885], ["Sc", 0.3936, 0.8267, 0.6575], ["O", 0.3051, 0.7227, 0.7861], ["O", 0.9887, 0.3663, 0.425], ["O", 0.01, 0.5611, 0.9328], ["Sc", 0.3269, 0.0356, 0.3988], ["Sc", 0.8946, 0.7163, 0.9882], ["O", 0.4882, 0.9645, 0.736], ["O", 0.8142, 0.8667, 0.0808], ["O", 0.0589, 0.4803, 0.1912], ["O", 0.7984, 0.2167, 0.3515], ["O", 0.537, 0.3195, 0.0415], ["O", 0.1305, 0.6201, 0.3738], ["O", 0.5456, 0.8038, 0.9326], ["Sc", 0.5166, 0.5027, 0.3782], ["O", 0.4372, 0.4257, 0.5678], ["Sc", 0.1676, 0.7664, 0.4817], ["Hf", 0.0052, 0.1989, 0.3591], ["O", 0.4085, 0.6211, 0.2619], ["Sc", 0.8088, 0.1586, 0.674], ["O", 0.0612, 0.7296, 0.1218], ["Sc", 0.677, 0.9009, 0.695], ["O", 0.4891, 0.2479, 0.7795], ["O", 0.9905, 0.0157, 0.7466], ["O", 0.5231, 0.0404, 0.0035], ["Sc", 0.3016, 0.3098, 0.5026], ["O", 0.7661, 0.5899, 0.935], ["O", 0.2686, 0.0343, 0.8417], ["Sc", 0.6923, 0.5089, 0.094], ["O", 0.2014, 0.4505, 0.5869], ["O", 0.0673, 0.6777, 0.6259], ["O", 0.7294, 0.5391, 0.7104], ["O", 0.0441, 0.8997, 0.5364], ["Sc", 0.6121, 0.1981, 0.9119], ["O", 0.8148, 0.8088, 0.5851], ["O", 0.8188, 0.3803, 0.0488], ["Hf", 0.971, 0.6287, 0.2706], ["O", 0.3627, 0.3842, 0.3276], ["O", 0.616, 0.6933, 0.39], ["Sc", 0.1088, 0.0646, 0.5993], ["O", 0.5746, 0.7423, 0.6647], ["O", 0.5728, 0.1882, 0.2671], ["O", 0.6974, 0.2652, 0.5647], ["Sc", 0.6186, 0.6482, 0.8371], ["O", 0.5328, 0.5698, 0.0153], ["O", 0.9599, 0.2175, 0.1734], ["Sc", 0.3831, 0.1178, 0.6962], ["O", 0.2783, 0.3586, 0.0961]]}, "run_times": ["r²SCAN and HSE06 on the channel in our DFT code, 2 runs (3 to 12 atoms): 8 to 30 s each on 16 vCPUs (AMD EPYC, Intel Xeon).", "melt and quench of the film with PET-MAD, 16 runs (132 atoms): 2,021 to 2,594 s each on 4 vCPUs (AMD EPYC).", "relaxation of the sheet on the film with PET-MAD and D3, 16 runs (168 atoms): 514 to 681 s each on 4 vCPUs (AMD EPYC).", "r²SCAN+rVV10 relaxation of the stack in our DFT code, 16 runs (168 atoms): 72 to 140 s each on 16 vCPUs (AMD EPYC, Intel Xeon).", "melt, quench and vibrations of the glass with PET-MAD, on its energy's gradient, 6 runs (102 atoms): 3,216 to 3,422 s each on 4 vCPUs (AMD EPYC).", "r²SCAN relaxation of the glass in our DFT code, 6 runs (102 atoms): 99 to 364 s each on 16 vCPUs (AMD EPYC, Intel Xeon).", "levels of the glass in our DFT code, once with HSE06 and twice with dielectric-dependent PBE0, 6 runs (102 atoms): 212 to 529 s each on 16 vCPUs (AMD EPYC, Intel Xeon)."]}